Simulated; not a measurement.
{"formula": "Pt5Ag6", "space_group": "C2/m", "property": "plasma frequency and Fermi velocity", "method": {"name": "r²SCAN", "program": "The DFT code and BoltzTraP2 26.3.1", "known_error": "In our tests on 28 metals, its plasma frequencies missed the measured ones by 13% in the median and were mostly too high, most of all in the magnets Fe and FeSn, at 1.7 and 2.6 times the measured."}, "notes": ["BoltzTraP2 interpolated the bands from 2521 irreducible k-points. The sums over the Fermi surface are at 300 K, without spin–orbit coupling. The plasma frequency is Drude's, unscreened. All electrons are taken to have one mean free path λ, which isn't calculated. Correlations that make electrons heavier are left out."], "values": {"plasma_frequency_eV": 5.09, "rms_fermi_velocity_1e5_m_per_s": 5.43, "resistivity_times_mean_free_path_1e-16_ohm_m2": 12.1, "lowest_plasma_frequency_eV": 3.97, "highest_plasma_frequency_eV": 6.35, "resistivity_times_mean_free_path_along_best_axis_1e-16_ohm_m2": 8.47, "resistivity_times_mean_free_path_along_worst_axis_1e-16_ohm_m2": 19.6}, "structure": {"cell": {"a": 18.982, "b": 2.793, "c": 6.95, "beta": 104.02}, "sites": [["Pt", "2a", 0, 0, 0], ["Pt", "4i", 0.2705, 0, 0.173], ["Pt", "4i", 0.46, 0, 0.6521], ["Ag", "4i", 0.0929, 0, 0.718], ["Ag", "4i", 0.1817, 0, 0.4584], ["Ag", "4i", 0.3644, 0, 0.9091]], "relaxed_in": "r²SCAN", "starting_structure": "a calculated one from the Alexandria database"}, "ground_state": {"method": "r²SCAN", "program": "dft", "energy_above_hull_meV_per_atom": 41, "magnetic_order": "none"}, "notes_on_the_results": {"notes": ["The plasma frequency is 6.35 eV along b, 4.66 at 3° from c and 3.97 at 3° from the normal to the bc plane, with a root mean square of 5.09. On their own k-mesh, these sums have 0.55 states per eV and atom at the Fermi level.", "The resistivity times λ is 8.47 × 10⁻¹⁶ Ω m² along b, 12.8 along c and 19.6 normal to the bc plane, with a harmonic mean of 12.1."]}, "run_times": {"this_property": ["r²SCAN single point with band energies, 11 runs (11 atoms, 320 k-points): from 12 s (bands at 456 k-points) to 36 s (bands at 630 k-points) on 16 vCPUs, summing to 4.0 min.", "BoltzTraP2, band interpolation and Boltzmann transport, 4 runs (11 atoms, 11 bands): from 9 s (138 irreducible k-points) to 36 s (2,521 irreducible k-points) on 4 vCPUs (AMD EPYC), summing to 69 s.", "Together these used 69 vCPU-minutes."]}}